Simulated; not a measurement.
{"formula": "CaMg3GeN4", "space_group": "Cm", "property": "point defect", "of": {"defect": "Ca vacancy"}, "method": {"name": "r²SCAN supercell at one k-point, searched from several starting structures in PBEsol, corrected for its size, and set against HSE06's band edges", "program": "VASP 6.6.1, with our DFT code for the band edges and the permittivity, and pydefect 0.10.1 for the correction", "known_error": "This sort of defect wasn't checked systematically, but donors' levels deeper than 0.1 eV were 0.4 eV from measured ones on average, and anion vacancies' 0.6 eV, and localised holes were up to 0.8 eV too deep; formation energies were 0.5 eV off for Schottky and Frenkel pairs, nearly all in halides, and a like calculation of neutral oxygen vacancies was 0.8 eV off."}, "notes": ["Charges from +2 to −2 were calculated, in a supercell of 72 atoms whose images lie 10.6 Å apart. There, at one mean-value k-point, away from Γ, VASP relaxed 27 defect structures with PBEsol, and then, with r²SCAN, the best at each charge that the defect held. A relaxation stops, often at its first step in the second functional, once it is predicted to gain under 4 meV more in the first or 8 meV in the second, and that gain is counted. One that runs out of steps may have up to 50 meV left. The size correction (after Kumagai and Oba) uses a static permittivity of 10.5 to 15.8 by axis.", "At a charge of 0 or above, the vacancy's holes can bond the anions around it in many ways. So further starting structures brought those anions together, or moved one towards the empty site. The most promising new structures, if any, were also relaxed in r²SCAN, and count where it finds them clearly lower. A still lower one isn't ruled out.", "Only the nearest neighbours are listed, so longer bonds may be left out.", "The remaining notes are on the crystal's structure and ground state.", "The gap in r²SCAN is typically 20 to 30% too narrow, by our tests."], "caution": "Some of these results are doubtful; see the notes after them.", "values": {"host_band_gap_eV": 2.32, "stable_charges": null, "transition_levels": [{"charges": "0/-1", "above_valence_band_eV": null, "below_conduction_band_eV": null}, {"charges": "-1/-2", "above_valence_band_eV": 1.26, "below_conduction_band_eV": 1.06, "kind": "hole localised at the defect"}], "formation_energy_with_fermi_level_at_valence_band_top_eV": {"+2": 3.81, "0": null, "-1": 4.67, "-2": 5.93}, "formation_energy_with_fermi_level_in_mid_gap_eV": 3.51, "growth_for_these_energies": {"chemical_potentials_from_elements_at_0_K_eV": {"Ca": -1.6}, "in_equilibrium_with": ["the phases into which the crystal would decompose, in its place", "solid Mg₃N₂ from the Materials Project", "solid Ca₄GeN₄ from the Materials Project", "solid MgGeN₂ from the Materials Project", "solid Ca₃GeN₃ from OQMD"]}, "unpaired_electrons": {"-1": 1, "-2": 0}, "capture_of_a_carrier": {"charge_before": -1, "captures": "electron", "zero_phonon_line_eV": 1.06, "relaxation_energy_eV": 0.45, "mean_phonon_energy_meV": 58, "huang_rhys_factor": 7.6, "classical_barrier_to_nonradiative_capture_eV": 0.21, "emission_peak_if_radiative_eV": 0.62, "emission_width_at_300_K_eV": 0.42}}, "structure": {"cell": {"a": 11.378, "b": 3.296, "c": 8.249, "beta": 131.99}, "sites": [["Ca", "2a", 0, 0, 0], ["Mg", "2a", 0.1413, 0, 0.7886], ["Mg", "2a", 0.3381, 0, 0.5367], ["Mg", "2a", 0.7895, 0, 0.152], ["Ge", "2a", 0.5856, 0, 0.3785], ["N", "2a", 0.1395, 0, 0.5378], ["N", "2a", 0.3815, 0, 0.1127], ["N", "2a", 0.5566, 0, 0.8377], ["N", "2a", 0.7257, 0, 0.333]], "relaxed_in": "r²SCAN", "starting_structure": "a calculated one, made by putting other elements into a structure from the Materials Project or the Crystallography Open Database and relaxing it with the learned potential PET-OMat"}, "ground_state": {"method": "r²SCAN", "program": "our DFT code", "energy_above_hull_meV_per_atom": 47, "magnetic_order": "none"}, "notes_on_the_results": {"notes": ["Aligned by the mean electrostatic potential, HSE06's valence-band top lies 0.59 eV below r²SCAN's, and its conduction-band bottom 0.12 eV above r²SCAN's, whose gap is 1.62 eV with the supercell's settings. Unless it is said below, a deep level stays put while those edges move, so its depth changes by that edge's shift.", "The level (0/−1) isn't given: a further hole may well be held like the one before it, but this method can't show how deeply. At the level (−1/−2) the hole is localised on and around one N (one with 1 Ca and 4 Mg neighbours). Its energy is taken from the orbital that it empties, in the distorted cell with that orbital filled, since r²SCAN would spread it out, and moves with the valence-band top from r²SCAN to HSE06.", "At a charge of −2, its 6 nearest N (at first 2.47 to 2.72 Å away) move about 0.1 Å outwards. At a charge of +2, one N atom nearby moves 2.5 Å, into the empty site, and then has 2 N at 1.34 Å. At a charge of −1 the defect has the localised hole. 32% of its orbital is on one N, with 52% in all on three more N, up to 6.5 Å away. The first N's 4 bonds to Mg, of 1.98 to 2.07 Å, lengthen by 0.04 Å, and its bond to Ca, of 2.37 Å, lengthens by 0.06 Å.", "By these energies the crystal can't form from N₂ at 1000 K and 1 bar (−1.03 eV for N), so, of the growths that its competing phases allow, the one that needs the least of that gas is taken, whether or not it is the best. These energies put the crystal 23 meV per atom above its competing phases of other formulas, which is within the functional's error, so it is taken as level with them, which narrows the chemical potentials' range or fixes them.", "At a charge of −1 the defect can capture an electron from the conduction-band bottom, which frees 1.06 eV. The atoms then move, by 1.1 amu^½ Å in mass-weighted distance, and give 0.45 eV to phonons, so the emission peaks at 0.62 eV. Of that relaxation, 0.21 eV is the correction for the cell's size, mostly for the ions' polarisation beyond it. The motion and its forces are only those within the cell. By the forces that set off that motion, the phonons' mean energy is 58 meV, and so the Huang–Rhys factor is 7.6. That makes the band 0.38 eV wide at half its height in the cold, and 0.42 eV at 300 K. The two states' parabolas cross 0.21 eV up, which is the classical barrier to capture without light. Any error in HSE06's gap passes into these energies. Stiff modes rule the phonons' mean energy, so the Huang–Rhys factor is a lower bound. In our tests in GaN, this method's emission peaks were 0.15 to 0.9 eV too low.", "These further numbers aren't settled. By r²SCAN's own states, at +2, +1, 0, −1 and −2, without the trapped one, (0/−1) lies 0.78 eV inside the valence band, and (+2/−1) lies 0.48 eV above the valence-band top. A carrier in a wide orbital is counted from its band edge there, and moves with it from r²SCAN to HSE06. The energy of so spread a hole depends on the cell. At its one k-point, the perfect crystal's highest filled level lies 0.09 eV below the valence-band top.", "By this method a hole also traps itself in the perfect crystal, by perhaps 0.24 eV, so no more than the rest of its depth binds it to the defect. Whether a charge more positive than 0 is stable isn't known, since that turns on an energy that this method can't give.", "These numbers aren't settled, and are only for information. The charges that came out stable are +2, −1 and −2. With the Fermi level at the valence-band top, the formation energy came out at 4.41 eV at a charge of +1 and 4.59 eV or less at 0. A bound isn't a run's energy, but that of the next charge with a weakly bound carrier added. Counted from the valence-band top, the runs put the level (+2/−1) at 0.29 eV.", "The remaining notes are on the crystal's structure and ground state.", "The crystal lies 47 meV per atom above another structure of this formula, one built by analogy with a form of CaMg₃SiN₄, in space group I4_1/a."]}, "run_times": {"this_property": ["Our DFT code, r²SCAN single point (9 atoms, 81 k-points): 13 s on 4 vCPUs (Intel Xeon).", "Our DFT code, HSE06 single point with band energies (9 atoms, 81 k-points, bands at 2 k-points): 62 s on 16 vCPUs (Intel Xeon).", "Our DFT code, r²SCAN single point with band energies (9 atoms, 192 k-points, bands at 4 k-points): 18 s on 4 vCPUs (Intel Xeon).", "Our DFT code, r²SCAN DFPT Γ-point phonons, permittivity and Born charges with their ground state (9 atoms, 144 k-points, further k-points of its own for the field's response): 4.3 min on 4 vCPUs (Intel Xeon Platinum 8259CL).", "pydefect, finite-size charge corrections, 26 runs: 2 to 3 s each on 4 vCPUs, summing to 57 s.", "Its runs, timed or not, include those on the perfect crystal, and any on an element, but not those behind its hull of competing phases."]}}